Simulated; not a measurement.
{"material": "amorphous Co₇₉Hf₁₆Ta₅", "nominal_atomic_percent": {"Co": 79.0, "Hf": 16.0, "Ta": 5.0}, "how_its_cells_were_made": "The learned potential PET-OMat-S 1.0 cooled 4 melts of about 100 atoms (starting temperature 1900 to 2100 K) at 15 to 16 K/ps, with its pressure corrected to DFT's, to 45% of their starting temperature, and then to 300 K in a few ps. VASP, in r²SCAN at one k-point, with collinear spin from a ferromagnetic start, then relaxed each glass's atoms and volume at 0 K. So fast a quench leaves more disorder than a real glass has, and the composition may really crystallise or unmix.", "cell": "Number 2 of 4. One cell's values scatter about the glass's.", "atoms_in_the_cell": {"Co": 79, "Hf": 16, "Ta": 5}, "structure": {"method": "A learned potential's quench, relaxed in r²SCAN by VASP.", "cubic_cell_side_angstrom": 10.852, "positions_angstrom": {"Co": [[2.88, 4.75, 8.73], [7.41, 0.54, 2.47], [0.74, 0.11, 1.32], [10.82, 1.03, 3.55], [2.9, 2.15, 8.38], [4.08, 9.35, 4.92], [2.78, 6.92, 9.43], [9.53, 5.8, 10.69], [2.77, 6.2, 6.66], [10.28, 1.85, 5.8], [6.12, 3.61, 0.08], [3.25, 8.45, 7.93], [9.64, 0.07, 7.32], [9.32, 6.47, 6.75], [4.78, 5.64, 10.29], [0.9, 6.79, 7.84], [7.36, 5.5, 0.69], [6.3, 9.73, 9.7], [2.03, 9.23, 0.2], [7.01, 4.19, 4.11], [2.32, 4.65, 4.87], [1.99, 1.96, 5.28], [5.26, 9.53, 7.44], [6.08, 3.87, 6.35], [5.57, 10.33, 1.01], [4.91, 5.74, 7.61], [7.5, 3.0, 8.4], [4.14, 8.61, 10.48], [10.21, 0.9, 10.19], [0.52, 10.58, 5.76], [1.78, 8.46, 6.12], [3.87, 8.85, 2.17], [0.62, 4.75, 1.04], [4.55, 1.48, 10.4], [0.82, 1.17, 7.82], [2.63, 4.3, 2.61], [8.44, 7.96, 4.84], [5.53, 7.56, 8.9], [3.24, 0.18, 1.13], [3.58, 3.92, 6.62], [7.45, 0.34, 7.97], [5.31, 0.9, 8.23], [7.38, 9.02, 2.9], [0.6, 2.47, 1.22], [0.96, 8.43, 2.08], [9.36, 1.47, 1.61], [9.8, 7.34, 8.92], [8.03, 9.8, 0.76], [8.72, 2.31, 3.89], [4.64, 7.59, 6.21], [5.9, 0.12, 5.79], [9.06, 3.39, 10.47], [0.56, 7.29, 10.8], [0.5, 6.12, 5.53], [9.76, 9.95, 2.54], [2.33, 1.91, 2.72], [10.32, 9.27, 0.21], [5.48, 10.33, 3.38], [3.63, 10.46, 9.33], [9.78, 4.77, 8.48], [4.67, 1.99, 6.32], [6.4, 8.86, 5.18], [10.18, 8.64, 6.71], [9.61, 2.25, 8.26], [7.28, 6.48, 3.1], [4.01, 0.94, 4.31], [8.89, 9.93, 9.34], [5.31, 7.55, 3.64], [9.35, 5.9, 4.28], [4.24, 3.27, 4.29], [6.32, 1.9, 4.22], [7.53, 1.85, 6.26], [7.25, 2.85, 1.95], [0.58, 3.01, 9.68], [0.53, 6.14, 2.84], [8.03, 7.85, 10.21], [0.87, 5.33, 9.69], [1.87, 0.95, 10.17], [4.61, 5.44, 5.0]], "Hf": [[7.65, 8.52, 7.54], [0.84, 9.48, 8.73], [9.08, 4.43, 2.15], [0.96, 3.83, 7.11], [8.82, 4.01, 6.13], [5.24, 4.94, 2.31], [3.0, 10.84, 6.71], [0.33, 3.6, 3.94], [7.32, 5.54, 8.89], [8.57, 10.65, 4.88], [6.07, 7.68, 0.98], [3.01, 3.43, 0.13], [2.72, 7.15, 4.05], [2.81, 6.61, 1.04], [2.05, 10.28, 3.58], [7.31, 1.3, 10.47]], "Ta": [[10.76, 8.32, 4.3], [4.99, 1.86, 1.98], [6.87, 6.22, 5.7], [9.19, 7.5, 1.78], [5.08, 3.42, 8.72]]}}, "density": {"method": "The volume that VASP's r²SCAN gave after the learned potential's quench.", "known_error": "Against 31 measured amorphous metals it was 3% high on average, and its root-mean-square error in a change was 9%.", "g_per_cm3": 10.9}}